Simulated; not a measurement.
{"formula": "PbSe", "space_group": "Fm-3m", "property": "a dopant's or impurity's charge states, levels and formation energy", "of": {"defect": "Be on Pb's site"}, "series": ["Guests on Pb's site in PbSe (Fm-3m)", "Be on Pb's site in different crystals"], "results": {"r²SCAN+rVV10": {"method": {"name": "r²SCAN+rVV10 supercell at one k-point, searched from several starting structures in PBEsol, corrected for its size, and set against HSE06's band edges, with the energies of the states that are stable or nearly so from a larger supercell of 128 atoms at four k-points", "program": "VASP 6.6.1 for the supercells and the alignment of the band edges, and our DFT code for the host's permittivities, gap in HSE06 and competing phases, with our own scripts for the search, the relaxations and the size correction", "known_error": "As it's run here, against 16 measured levels of s and p elements on a site (12 in Si or Ge), this method was 0.09 eV off on average, or 7% of the gap (34% at worst), where guessing mid-gap is 31% off. That passed our mark. It gave no value for 2 more. For impurities of all sorts it missed our pass mark in Ge, since it lacked over a fifth of the levels and it often mistook the change from one guest to another: 29 levels were 24% of the gap off on average, and mostly too high. The tests of the method as it's run here weren't blind: the calculation, and our rules for which values count, were refined after results on those cases had been seen, though nothing was fitted to them. Formation energies were checked only for 8 interstitial 3d metals in Si, and were 0.43 eV (16%) from measured ones on average, and mostly too low.", "formation_energies": "They are VASP's, all lowered by 0.01 eV, which is our DFT code's difference from it on single points at a charge of 0, each with its own elements. That is because VASP's PAW files here are lighter."}, "values": {"host_band_gap_in_HSE06_eV": 0.72, "stable_charges": [0], "transition_levels": [], "formation_energy_with_fermi_level_at_valence_band_top_eV": {"0": 1.22}, "formation_energy_with_fermi_level_in_mid_gap_eV": 1.22, "growth_for_these_energies": {"favours_the_defect": "most", "chemical_potentials_from_elements_at_0_K_eV": {"Be": -0.55, "Pb": 0.0}, "in_equilibrium_with": ["solid BeSe from the Materials Project"]}}, "bader_charges": {"method": "Bader's partition of r²SCAN+rVV10's density in our DFT code, on VASP's structures and spins, in units of e. They are usually much smaller than formal charges.", "by_the_cell's_charge": {"0": {"guest": 1.64, "atom_that_it_replaces": 0.96, "nearest_neighbours": [{"element": "Se", "count": 3, "mean_charge": -1.21, "in_the_perfect_crystal": -0.96}]}}}, "second_code": {"method": "Our DFT code repeated the stable states in r²SCAN+rVV10 as single points on VASP's structures and spins, with its own PAW files and its own energies of the elements. It then searched each for a lower electronic state, with the spin free and the atoms held. The structures, the band edges, any change in a larger supercell and any hydrogen-like estimate are taken from the first calculation, so those aren't checked.", "formation_energy_from_the_elements_in_mid_gap": {"VASP_eV": 0.67, "dft_eV": 0.67, "difference_as_percent": -0.7}, "search_by_charge": {"0": "It found no state more than 0.05 eV lower."}}}, "HSE06": {"method": {"name": "HSE06 supercell at one k-point, with the atoms relaxed from where r²SCAN+rVV10 left them after a search in PBEsol, and corrected for its size, with r²SCAN+rVV10's changes of energy in a larger supercell of 128 atoms at four k-points", "program": "Our DFT code, after the semilocal runs in VASP 6.6.1, with our own scripts for the search, the relaxations and the size correction", "known_error": "As it's run here, against 18 measured levels of s and p elements on a site (13 in Si or Ge), this method was 0.08 eV off on average, or 9% of the gap (36% at worst), and mostly too high, where guessing mid-gap is 32% off. That passed our mark. For impurities of all sorts it missed our pass mark in Ge, since it lacked over a fifth of the levels and it often mistook the change from one guest to another: 30 levels were 24% of the gap off on average, and mostly too high. The tests of the method as it's run here weren't blind: the calculation, and our rules for which values count, were refined after results on those cases had been seen, though nothing was fitted to them."}, "values": {"host_band_gap_eV": 0.72, "stable_charges": [0], "transition_levels": []}}, "DD-RSH-CAM": {"method": {"name": "DD-RSH-CAM supercell at one k-point, with the atoms relaxed from where r²SCAN+rVV10 left them after a search in PBEsol, and corrected for its size, with r²SCAN+rVV10's changes of energy in a larger supercell of 128 atoms at four k-points", "program": "Our DFT code, after the semilocal runs in VASP 6.6.1, with our own scripts for the search, the relaxations and the size correction", "known_error": "As it's run here, against 16 measured levels of s and p elements on a site (13 in Si or Ge), this method was 0.10 eV off on average, or 10% of the gap (42% at worst), and mostly too high, where guessing mid-gap is 31% off. That passed our mark. It gave no value for 2 more. For impurities of all sorts it missed our pass mark in Ge, since it lacked over a fifth of the levels and it often mistook the change from one guest to another: 30 levels were 23% of the gap off on average, and mostly too high. The tests of the method as it's run here weren't blind: the calculation, and our rules for which values count, were refined after results on those cases had been seen, though nothing was fitted to them."}, "values": {"host_band_gap_eV": 0.54, "stable_charges": [0], "transition_levels": []}}}, "agreement": "The functionals r²SCAN+rVV10, HSE06 and DD-RSH-CAM agree that this defect stays neutral, with no donor or acceptor level. These results aren't independent: the hybrids start from r²SCAN+rVV10's structures and spins, or from each other's, and try no other charge, and r²SCAN+rVV10 takes HSE06's band edges.", "formation_energy_from_the_elements_in_mid_gap": {"about": "The guest comes from its element at 0 K, and any atom that it replaces returns to its own, so no compound limits their chemical potentials. The Fermi level is in the middle of HSE06's gap, and each method has its own lowest charge there. The elements have r²SCAN's structures and magnetic orders in each method, but for weak moments and moves worth under 0.05 eV, and any change that r²SCAN found in a larger supercell is added in each. Unless it's noted otherwise, the r²SCAN and rev-vdW-DF2 values are VASP's, shifted by our DFT code's difference from it on single points in r²SCAN. The HSE06 value comes from the same code and supercells as its levels, with no dispersion forces. The rev-vdW-DF2 value comes from single points in VASP on r²SCAN's structures and spins, at each charge within 0.5 eV of the lowest in r²SCAN. HSE06's and rev-vdW-DF2's formation energies haven't been checked against measurements.", "r²SCAN+rVV10": {"program": "VASP, shifted towards our DFT code", "charge": 0, "energy_eV": 0.67}, "HSE06": {"program": "our DFT code", "charge": 0, "energy_eV": 0.39, "by_charge_with_fermi_level_at_valence_band_top_eV": {"0": 0.39}}, "rev-vdW-DF2": {"program": "VASP, shifted towards our DFT code", "charge": 0, "energy_eV": 0.67}, "agreement": {"on_the_sign": "they agree", "spread_eV": 0.28, "spread_as_percent_of_the_mean_size": 49}}, "explaining_quantities": {"about": "These are for the first supercell, and the charges that came out stable, except those whose energy is only an estimate. Each functional relaxes from the last one's structure, and stops once it's predicted to gain under 8 meV more (16 in r²SCAN, after its first step), so distances may be a few hundredths of an Å off its own minimum, or still the last one's. One k-point can split bonds that should be equal, by as much as 6% for a soft centre in a narrow gap, and so a splitting of that size doesn't show a real distortion. A guest's move off its site may be false too. Orbitals are Kohn–Sham ones at the supercell's one k-point, which misses the band edges, and count from that functional's own valence-band top with no correction for the cell's charge, so they aren't transition levels. The nearest atoms needn't all be bonded.", "host_band_edges_on_r²SCAN+rVV10's_structure_with_the_mean_potentials_aligned": {"r²SCAN+rVV10": {"valence_band_top_eV": 0.0, "conduction_band_bottom_eV": 0.57}, "HSE06": {"valence_band_top_eV": -0.12, "conduction_band_bottom_eV": 0.6}}, "host_static_permittivity_in_r²SCAN_principal_values": [215.4, 215.4, 215.4], "r²SCAN+rVV10": {"moments_and_shares": "within VASP's atomic spheres", "nearest_atoms_of_the_replaced_atom_Å": {"Se": [3.07, 3.07, 3.07, 3.07, 3.07, 3.07]}, "by_charge": {"0": {"nearest_atoms_Å": {"Se": [2.17, 2.18, 2.18], "Pb": [3.47, 3.47, 3.53]}, "guest_off_its_site_Å": 1.26, "largest_move_of_a_host_atom_Å": 0.45, "the_cell's_moment_μB": 0, "highest_filled_orbital": {"eV": -0.42, "percent_on_the_guest": 0}, "lowest_empty_orbital": {"eV": 0.94, "percent_on_the_guest": 1}}}}, "HSE06": {"moments_and_shares": "Hirshfeld's and Voronoi's, in our DFT code", "nearest_atoms_of_the_replaced_atom_Å": {"Se": [3.07, 3.07, 3.07, 3.07, 3.07, 3.07]}, "by_charge": {"0": {"nearest_atoms_Å": {"Se": [2.16, 2.17, 2.17], "Pb": [3.44, 3.45, 3.5]}, "guest_off_its_site_Å": 1.29, "largest_move_of_a_host_atom_Å": 0.45, "the_cell's_moment_μB": 0, "highest_filled_orbital": {"eV": -0.47, "percent_on_the_guest": 0}, "lowest_empty_orbital": {"eV": 1.14, "percent_on_the_guest": 1}}}}, "DD-RSH-CAM": {"moments_and_shares": "Hirshfeld's and Voronoi's, in our DFT code", "nearest_atoms_of_the_replaced_atom_Å": {"Se": [3.07, 3.07, 3.07, 3.07, 3.07, 3.07]}, "by_charge": {"0": {"nearest_atoms_Å": {"Se": [2.16, 2.17, 2.17], "Pb": [3.45, 3.45, 3.51]}, "guest_off_its_site_Å": 1.28, "largest_move_of_a_host_atom_Å": 0.46, "the_cell's_moment_μB": 0, "highest_filled_orbital": {"eV": -0.5, "percent_on_the_guest": 1}, "lowest_empty_orbital": {"eV": 0.96, "percent_on_the_guest": 1}}}}}, "structure": {"host": {"relaxed_in": "r²SCAN+rVV10", "relaxed_by": "our DFT code", "cell": {"a": 6.141}, "sites": [["Pb", "4a", 0, 0, 0], ["Se", "4b", 0.5, 0.5, 0.5]], "starting_structure": "a measured one from the Crystallography Open Database"}, "defect_in_r²SCAN+rVV10": {"supercell_vectors_Å": [[9.211, 0.0, -9.211], [0.0, 9.211, -9.211], [9.211, 9.211, 0.0]], "the_16_nearest_atoms_from_the_guest_by_charge_Å": {"0": [["Se", -0.74, 1.9, -0.74], ["Se", 1.95, -0.67, -0.69], ["Se", -0.7, -0.67, 1.95], ["Pb", 2.41, 2.41, -0.67], ["Pb", -0.66, 2.41, 2.41], ["Pb", 2.45, -0.71, 2.45], ["Se", 2.31, 2.35, 2.31], ["Se", -3.9, -0.75, -0.75], ["Se", -0.75, -0.75, -3.9], ["Se", -0.79, -3.91, -0.78], ["Pb", -3.74, 2.28, -0.66], ["Pb", -0.66, 2.28, -3.75], ["Pb", -3.72, -0.71, 2.33], ["Pb", 2.34, -0.7, -3.73], ["Pb", -0.65, -3.78, 2.33], ["Pb", 2.33, -3.78, -0.65]]}}}, "notes": {"on all the methods": ["Charges from +2 to −2 were calculated, in a supercell of 54 atoms whose images lie 13.0 Å apart. There, at one mean-value k-point, away from Γ, VASP relaxed 30 defect structures with PBEsol, and then, with r²SCAN+rVV10, the best at each charge that the defect held. A relaxation stops, often at its first step in the second functional, once it is predicted to gain under 4 meV more in the first or 8 meV in the second (16 after its first step), and that gain is counted. One that runs out of steps may have up to 50 meV left. The size correction (after Kumagai and Oba) uses a static permittivity of over 200. Of the structures in PBEsol, 12 began from random distortions, at a charge of 0. Where PBEsol left other forms near the best there, the lowest few were relaxed in r²SCAN+rVV10 too. That stage found no clearly lower state that is counted. Since the first supercell's size can decide between close structures, one more of them, at a charge of 0, was relaxed in r²SCAN+rVV10 in a larger one too. No clearly lower state came of that.", "An electron that might trap itself beside it wasn't sought.", "Only the nearest neighbours are listed, so longer bonds may be left out.", "Every value leaves out spin–orbit coupling, which in r²SCAN+rVV10 narrows the host's gap by 0.54 eV (95%).", "The host was relaxed with its symmetry kept. On a coarser k-mesh that both codes took, VASP's gap with the supercell's PAW files differs from our DFT code's in HSE06 by +0.020 eV (+2.7%), and in DD-RSH-CAM by +0.061 eV (+11.4%). The conduction-band bottom is set by our DFT code's gap, so depths below it from VASP's cells would change by as much against VASP's own.", "DD-RSH-CAM's share of exact exchange comes from the electronic permittivity in r²SCAN, and wasn't made self-consistent. Fitted to the screening in the random-phase approximation on r²SCAN's bands, its inverse range is 1.19 Å⁻¹.", "Spin–orbit coupling closes the host's gap in r²SCAN, or nearly does, and may invert its bands, so that gap's change may understate how far the edges move.", "The search can still miss a lower structure. In 91 settled defects of a random sample, twelve further random starting structures at each charge that they held lowered the least energy at some Fermi level by over 0.1 eV in 11, in r²SCAN's first supercell. The median of those falls was 0.4 eV (17% of the gap), and the largest 1.9 eV. Counting unstable charges too, 27 of 424 states fell by over 0.1 eV. This record's values include no such further random structures.", "To scale any error here, 0.1 eV is 14% of this crystal's gap in HSE06. The tests and other runs of ours that the methods' notes cite mostly used earlier builds of the programs."], "on r²SCAN+rVV10": ["Aligned by the mean electrostatic potential, HSE06's valence-band top lies 0.12 eV below r²SCAN+rVV10's, and its conduction-band bottom 0.03 eV above r²SCAN+rVV10's, whose gap is 0.57 eV with the supercell's settings. Unless it is said below, a deep level stays put while those edges move, so its depth changes by that edge's shift.", "With r²SCAN+rVV10, VASP also relaxed the states that are stable or nearly so in a larger supercell, of 128 atoms whose images lie 17.4 Å apart, and corrected them likewise. That changed their energies by +0.24 eV at 0. In that cell they and the perfect crystal were last relaxed with four k-points in place of one, which by itself changed their energies by up to 0.01 eV. The results include those changes, while the structures are the first cell's. Any other charge takes the change of the nearest one that was repeated. Counting from the valence-band top, the first cell alone gave no level in the gap. A still larger cell might move the formation energy by up to as much again, either way.", "The defect is neutral at every Fermi level, with no level in the gap.", "At a charge of 0, it has 3 Se at 2.17 Å, where Pb had 6 Se at 3.07 Å (of which 3 Se are now 4.04 to 4.07 Å away), and lies 1.3 Å off the site.", "With the Fermi level at the valence-band top, the formation energy is 2.57 eV at a charge of +2. By these runs that charge is never stable, and in a larger cell the defect may not keep it.", "The chemical potentials rest on energies at 0 K in r²SCAN+rVV10, by our DFT code, of the elements, the host and any competing phases, each relaxed within its symmetry and searched for lower magnetic states in small cells. Those phases were picked from lists of known and predicted crystals by earlier calculations and learned potentials' estimates, so one may have been missed. Unmeasured cells that seem to be only the host with a little of the guest weren't counted.", "The formation energy depends only on the difference between the two chemical potentials, and other pairs may give the same."], "on HSE06": ["Our DFT code then relaxed the perfect cell and two of the defect's structures in HSE06, on the same lattice but without dispersion forces. The perfect cell's atoms hardly moved. The valence-band top is the perfect cell's highest level, moved by HSE06's step from its k-point to the true top, and the gap of 0.7 eV is HSE06's by our DFT code.", "At each structure's end our DFT code searched for a lower electronic state, with the net spin free. The atoms were held in that search, so it can miss a state that is lower only once they have moved. For the states that count it found none more than 0.03 eV lower.", "With r²SCAN+rVV10, VASP also relaxed the states that are stable or nearly so in a larger supercell, of 128 atoms whose images lie 17.4 Å apart, and corrected them likewise. That changed their energies by +0.24 eV at 0. In that cell they and the perfect crystal were last relaxed with four k-points in place of one, which by itself changed their energies by up to 0.01 eV. HSE06 wasn't run in that cell, and its energies at those charges are given the same changes. Any other charge takes the change of the nearest one that was repeated.", "The defect is neutral at every Fermi level, with no level found in the gap. No positive state was found to be stable in the gap. No negative state was found to be stable in the gap.", "Counting from the valence-band top, the study from r²SCAN+rVV10's energies, in the same gap, has no level in the gap.", "At a charge of 0, it has 3 Se at 2.17 Å, where Pb had 6 Se at 3.07 Å (of which 3 Se are now 4.09 to 4.13 Å away), and lies 1.3 Å off the site.", "The defect's own relaxation in HSE06 gained 0.02 eV at +2 and 0.02 eV at 0."], "on DD-RSH-CAM": ["Our DFT code then relaxed the perfect cell and two of the defect's structures in DD-RSH-CAM, on the same lattice but without dispersion forces. The perfect cell's atoms hardly moved. The valence-band top is the perfect cell's highest level, moved by DD-RSH-CAM's step from its k-point to the true top, and the gap of 0.5 eV is DD-RSH-CAM's by our DFT code. DD-RSH-CAM's share of exact exchange falls from 100% at short range to 6% at long range, which is the inverse of the crystal's electronic permittivity, and is half way between at 0.4 Å.", "At each structure's end our DFT code searched for a lower electronic state, with the net spin free. The atoms were held in that search, so it can miss a state that is lower only once they have moved. For the states that count it found none more than 0.03 eV lower.", "With r²SCAN+rVV10, VASP also relaxed the states that are stable or nearly so in a larger supercell, of 128 atoms whose images lie 17.4 Å apart, and corrected them likewise. That changed their energies by +0.24 eV at 0. In that cell they and the perfect crystal were last relaxed with four k-points in place of one, which by itself changed their energies by up to 0.01 eV. DD-RSH-CAM wasn't run in that cell, and its energies at those charges are given the same changes. Any other charge takes the change of the nearest one that was repeated.", "The defect is neutral at every Fermi level, with no level found in the gap. No positive state was found to be stable in the gap. No negative state was found to be stable in the gap.", "Counting from the valence-band top, the study from r²SCAN+rVV10's energies, in HSE06's gap of 0.7 eV, has no level in the gap.", "At a charge of 0, it has 3 Se at 2.17 Å, where Pb had 6 Se at 3.07 Å (of which 3 Se are now 4.08 to 4.11 Å away), and lies 1.3 Å off the site.", "The defect's own relaxation in DD-RSH-CAM gained 0.01 eV at +2 and 0.01 eV at 0."]}, "run_times": ["HSE06 single point, with a search for lower states, in our DFT code (54 atoms): 208 s on 8 vCPUs (AMD EPYC).", "HSE06 relaxation, with a search for lower states, in our DFT code, 3 runs (54 atoms): 107 to 366 s each on 8 vCPUs (AMD EPYC, Intel Xeon).", "HSE06 band edges of the host in our DFT code (2 atoms): 6 s on 16 vCPUs (AMD EPYC).", "DD-RSH-CAM single point, with a search for lower states, in our DFT code (54 atoms): 393 s on 8 vCPUs (AMD EPYC).", "DD-RSH-CAM relaxation, with a search for lower states, in our DFT code, 3 runs (54 atoms): 129 to 1,071 s each on 8 vCPUs (AMD EPYC, Intel Xeon).", "DD-RSH-CAM band edges of the host in our DFT code (2 atoms): 6 s on 16 vCPUs (AMD EPYC).", "HSE06 single point of a reference in our DFT code, 2 runs (1 to 2 atoms): 12 to 15 s each on 8 vCPUs (AMD EPYC).", "r²SCAN+rVV10 single point, with a search for lower states, in our DFT code, 2 runs (54 atoms): 60 to 157 s each on 8 vCPUs (AMD EPYC, Intel Xeon).", "r²SCAN+rVV10 single point of a reference in our DFT code, 2 runs (1 to 2 atoms): 4 s each on 8 vCPUs (AMD EPYC)."]}